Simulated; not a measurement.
{"formula": "LiAgUTe3", "space_group": "Cmcm", "property": "band gap", "method": {"name": "HSE06, without phonons or spin–orbit coupling", "program": "dft", "known_error": "We have no test on such magnets, and in our tests on four magnetic dioxides of actinides HSE06 missed the measured gap by 0.3 eV on average."}, "notes": ["Whether the gap is direct is judged in the zone of the magnetic cell, which is twice as large as the crystal's primitive cell and folds its bands.", "Spin–orbit coupling, which is left out, splits a partly filled f shell, and may change this gap markedly.", "The remaining notes are on the crystal's structure and ground state.", "A partly filled 5f shell has several states in r²SCAN, and a calculation can end in one that is up to 0.1 eV per atom above the lowest, with another gap and another ranking of the magnetic orders.", "The ground state's moments on uranium are the spins alone, without the orbital moments that spin–orbit coupling brings. The real moments on uranium, and their order, may be quite different, or they may vanish.", "r²SCAN+rVV10 can choose the wrong magnetic order, or give one to a crystal that really has none."], "caution": "The crystal's structure or ground state is in some doubt; see the notes after the results.", "structure": {"cell": {"a": 4.275, "b": 14.579, "c": 11.294}, "sites": [["Li", "4c", 0, 0.187, 0.25], ["Ag", "4c", 0, 0.5251, 0.25], ["U", "4a", 0, 0, 0], ["Te", "4c", 0, 0.9054, 0.25], ["Te", "8f", 0, 0.3549, 0.5625]], "relaxed_in": "r²SCAN+rVV10", "starting_structure": "a calculated one from the Open Quantum Materials Database"}, "values": {"band_gap_eV": 1.17, "gap_type": "indirect", "least_direct_gap_eV": 1.37, "band_gap_with_spin_orbit_eV": null}, "ground_state": {"method": "r²SCAN+rVV10", "program": "dft", "energy_above_hull_meV_per_atom": 66, "band_gap_eV": 0.45, "band_gap_with_spin_orbit_eV": 0.37, "magnetic_order": "antiferromagnetic"}, "notes_on_the_results": {"notes": ["HSE06 with spin–orbit coupling isn't set up here for magnets. The change that the coupling makes in r²SCAN+rVV10 would leave a gap of 1.09 eV, but what it does to this partly filled shell there needn't hold in HSE06.", "The remaining notes are on the crystal's structure and ground state.", "The ground state's band edges weren't searched for again with spin–orbit coupling, so its gap with that may be too wide."]}, "run_times": {"this_property": ["HSE06 single point with band energies, 2 runs (24 atoms, 12 k-points, bands at 8 k-points, spin-polarised): 29 to 61 min each on 32 vCPUs.", "PBEsol+U single point, 2 runs (24 atoms, 4 k-points, spin-polarised): 33 s to 14 min each on 4 vCPUs (Intel Xeon).", "PBEsol+U search for the lowest filling of the orbitals (24 atoms, 4 k-points, spin-polarised, light settings): 14 min on 4 vCPUs (Intel Xeon).", "Together these used 50 vCPU-hours."]}}